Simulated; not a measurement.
{"formula": "Ru4PtGa5", "space_group": "P4/mmm", "property": "relaxed structure and formation energy", "method": {"name": "r²SCAN", "program": "dft", "known_error": "On alloys and other crystals with few anions or none in our tests, it missed measured formation enthalpies by 0.05 eV per atom and volumes by 1.5% on average. Its competing phases and elements may have used any of our builds. Put on one zero, their energies agreed within 0.13 meV per atom in nine of ten, but about one magnetic run in fifty ended in another state."}, "notes": ["A learned potential took the relaxation's first steps, and DFT finished it. No distortion of lower symmetry was looked for, except any that an order of spins or orbitals brings, so the crystal may be unstable against one.", "The values with spin–orbit coupling rest on a further run, with no atom moved and the spins started along c. All the others leave it out.", "The hull is built from a list of measured and predicted phases of these elements, in the same method. Most of those were relaxed by a learned potential and then loosely by DFT, which in a few left the potential's cell as it was.", "In our tests the cohesive energies of 22 transition metals missed by 0.4 eV per atom on average, and a compound carries its elements' errors in proportion.", "The states at the Fermi level are averaged over about 0.1 eV.", "A label such as Ru1 counts that element's sites, in the structure's order.", "The formation energy is relative to hcp Ru, fcc Pt and α-Ga.", "Our list of phases has no other structure of this formula, so none was compared."], "caution": "Some of these results are doubtful; see the notes after them.", "values": {"formation_energy_eV_per_atom": -0.4, "energy_above_hull_meV_per_atom": 37, "cohesive_energy_eV_per_atom": 4.91, "band_gap_eV": 0.0, "states_at_fermi_level_per_eV_per_atom": 0.63, "unenhanced_sommerfeld_coefficient_mJ_per_K2_per_mol_of_atoms": 1.49, "density_g_per_cm3": 11.49, "volume_Å3_per_atom": 13.7, "magnetic_order": "ferromagnetic", "kind_of_order_is_decided_in_this_method": false, "net_moment_μB_per_formula_unit": 0.35, "formation_energy_with_spin_orbit_eV_per_atom": -0.391, "band_gap_with_spin_orbit_eV": 0.0, "states_at_fermi_level_with_spin_orbit_per_eV_per_atom": 0.64, "dimensions_of_bonding": 3, "is_polar": false, "nearest_neighbours_Å": {"Ru–Ga": 2.54, "Pt–Ga": 2.69}, "neighbours": {"Ru1": "8 Ga (4 at 2.54 and 4 at 2.63 Å), 1 Pt at 2.99 Å and 5 Ru (1 at 2.99 and 4 at 3.03 Å)", "Ru2": "8 Ga (4 at 2.59 and 4 at 2.61 Å) and 6 Ru (1 at 2.97, 1 at 2.99 and 4 at 3.03 Å)", "Pt": "8 Ga at 2.69 Å, 2 Ru at 2.99 Å and 4 Pt at 3.03 Å", "Ga1": "8 Ru at 2.61 Å and 6 Ga (2 at 2.95 and 4 at 3.03 Å)", "Ga2": "4 Ru at 2.54 Å, 4 Pt at 2.69 Å and 5 Ga (1 at 2.89 and 4 at 3.03 Å)", "Ga3": "8 Ru (4 at 2.59 and 4 at 2.63 Å) and 6 Ga (1 at 2.89, 1 at 2.95 and 4 at 3.03 Å)"}, "lowest_mixture_of_other_formulas": [{"formula": "Ru5PtGa6", "space_group": "Immm", "share_of_atoms": 0.6, "formation_energy_eV_per_atom": -0.419, "structure_is_from": "Alexandria"}, {"formula": "Ru3PtGa4", "space_group": "R-3m", "share_of_atoms": 0.4, "formation_energy_eV_per_atom": -0.463, "structure_is_by_analogy": true}], "energy_above_that_mixture_meV_per_atom": 37}, "structure": {"cell": {"a": 3.027, "c": 14.947}, "sites": [["Ru", "2g", 0, 0, 0.2003], ["Ru", "2g", 0, 0, 0.4006], ["Pt", "1a", 0, 0, 0], ["Ga", "1d", 0.5, 0.5, 0.5], ["Ga", "2h", 0.5, 0.5, 0.109], ["Ga", "2h", 0.5, 0.5, 0.3027]], "relaxed_in": "r²SCAN", "before_relaxation": {"source": "a calculated one from the Alexandria database", "space_group": "P4/mmm", "cell": {"a": 3.059, "c": 15.118}, "sites": [["Ru", "2g", 0, 0, 0.2003], ["Ru", "2g", 0, 0, 0.4007], ["Pt", "1a", 0, 0, 0], ["Ga", "1d", 0.5, 0.5, 0.5], ["Ga", "2h", 0.5, 0.5, 0.1087], ["Ga", "2h", 0.5, 0.5, 0.3016]]}}, "notes_on_the_results": {"notes": ["The magnetic order is undecided, since the lowest states are too close to rank with confidence. DFT often gives a metal weak moments that the real one lacks, so this one's may not be real."]}, "run_times": {"relaxation_and_ground_state": ["The learned potential PET-MAD, first guess at the structure, which DFT may not use (10 atoms): 11 s on 4 vCPUs (AMD EPYC).", "r²SCAN single point, 10 runs: from 10 s (10 atoms, 256 k-points, light settings) to 89 s (20 atoms, 128 k-points, spin-polarised, light settings) on 4 vCPUs (AMD EPYC), summing to 5.4 min.", "r²SCAN single point, 2 runs (spin-polarised): 14 s (10 atoms, 676 k-points) and 20 s (20 atoms, 128 k-points, light settings) on 16 vCPUs (AMD EPYC).", "r²SCAN relaxation (10 atoms, 288 k-points, 5 steps): 21 s on 4 vCPUs (AMD EPYC).", "r²SCAN single point with band energies (10 atoms, 676 k-points, bands at 169 k-points, spin-polarised): 21 s on 16 vCPUs (AMD EPYC).", "r²SCAN single point with density of states (10 atoms, 162 k-points, 1,296-point k-mesh for the density of states, spin-polarised): 14 s on 16 vCPUs (AMD EPYC).", "r²SCAN+SOC single point with density of states (10 atoms, 162 k-points, 1,296-point k-mesh for the density of states): 35 s on 16 vCPUs (AMD EPYC).", "Together these used 51 vCPU-minutes."]}}